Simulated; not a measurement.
{"formula": "CuZrTiO5", "space_group": "P2_12_12_1", "property": "effective masses", "method": {"name": "r²SCAN without spin–orbit coupling or phonons, as the bare bands' conductivity masses, averaged over each edge's carriers at 300 K", "program": "The DFT code and BoltzTraP2 26.3.1", "known_error": "We have no test on magnets or on bands as narrow as its electrons' and holes', whose masses depend strongly on the functional, and whose real carriers often hop as small polarons."}, "notes": ["A carrier's mass is the harmonic mean over directions.", "The distance to the next band is the least at one k-point, among the states within 0.1 eV of the edge.", "The moments are held in their order, which a real crystal may have lost at 300 K. Another order, even of nearly the same energy, can halve or double a heavy mass.", "Coordinates of k are in the reciprocal axes of the conventional cell.", "The remaining notes are on the crystal's structure and ground state.", "r²SCAN can choose the wrong magnetic order, or give one to a crystal that really has none."], "caution": "Some of these results are doubtful; see the notes after them.", "structure": {"cell": {"a": 3.591, "b": 6.725, "c": 14.679}, "sites": [["Cu", "4a", 0.0011, 0.0911, 0.2544], ["Zr", "4a", 0.0859, 0.1691, 0.9037], ["Ti", "4a", 0.1048, 0.6509, 0.9249], ["O", "4a", 0.0803, 0.3363, 0.1899], ["O", "4a", 0.0904, 0.3835, 0.016], ["O", "4a", 0.1047, 0.8488, 0.0376], ["O", "4a", 0.1152, 0.447, 0.8401], ["O", "4a", 0.1188, 0.8714, 0.851]], "relaxed_in": "r²SCAN", "starting_structure": "a measured one from the Crystallography Open Database"}, "values": {"electron_mass_mₑ": 6.9, "electron_masses_by_direction_mₑ": {"along b": 4.4, "along a": 5.3, "along c": 44}, "electron_density_of_states_mass_mₑ": 7.3, "effective_density_of_conduction_states_at_300_K_per_cm3": 5e+20, "conduction_bottom_at": "zone-boundary point k = (0, 0.5, 0)", "distance_to_the_next_conduction_band_of_its_spin_eV": 0.0, "hole_mass_mₑ": 11, "hole_masses_by_direction_mₑ": {"along b": 9.4, "along c": 10, "along a": 17}, "hole_density_of_states_mass_mₑ": 11, "effective_density_of_valence_states_at_300_K_per_cm3": 8.7e+20, "valence_top_at": "Γ", "distance_to_the_next_valence_band_of_its_spin_eV": 0.0}, "ground_state": {"method": "r²SCAN", "program": "dft", "energy_above_hull_meV_per_atom": 28, "magnetic_order": "antiferromagnetic"}, "notes_on_the_results": {"notes": ["HSE06 puts the valence top near k = (0.5, 0.25, 0), so the holes' masses may differ from these.", "The gap of these bands, 1.53 eV, is well under HSE06's, 3.75, but HSE06 can overstate the gaps of such compounds, so either may be the nearer.", "The remaining notes are on the crystal's structure and ground state.", "Without a U, the gap in r²SCAN of a compound with moments on an open d shell can be several times too narrow."]}, "run_times": {"this_property": ["r²SCAN single point with band energies, 5 runs (32 atoms, 112 k-points, spin-polarised): from 83 s (bands at 57 k-points) to 4.2 min (bands at 320 k-points) on 16 vCPUs, summing to 14 min.", "BoltzTraP2, band interpolation and Boltzmann transport (32 atoms, 8 bands, 374 irreducible k-points): 4 s on 4 vCPUs (Intel Xeon).", "Together these used 3.8 vCPU-hours."]}}